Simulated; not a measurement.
{"film": "amorphous InGaZnO₄ of low density (5.24 g/cm³)", "defect": "a proton", "series": "Protons in whole cells of amorphous In–Ga–Zn oxides, from film to film", "method": "Plane-wave PAW DFT in our DFT code, at the one k-point (¼, ¼, ¼) and at the film's own fixed lattice. r²SCAN found the structures, with the middle of a smooth cutoff at 330 eV in the searches and then at 540 eV. HSE06, DD-PBE0 and HISS are single points at those structures, at 510 eV. DD-PBE0 has 1/ε∞ = 0.307 of exact exchange, by the film's calculated ε∞, and HISS is a double range-separated hybrid. An even number of electrons was relaxed without spin, and then tested for a lower magnetic state in r²SCAN, but not in the hybrids. \"HSE06, relaxed\" has each structure converged again in HSE06. The search alone was at the k-point (½, ½, ½). A site is named by the metals about its O in the perfect film. The proton was relaxed from three starts on every O, and from more on the lower ones, with no anneal of the film. The hydride was relaxed in holes throughout the cell, and again about the lowest. A minimum or a hop wasn't kept if its atoms that move over 0.5 Å are 20 or more, and form a chain across the cell, and so join their own images. A glass can relax for good when it's disturbed. So at low or limiting minima the defect was undone and the film relaxed, and any gain of over 0.05 eV was added back there, and at each minimum that is nearer to that film than to the first. That test can miss a gain, so a low site may still owe some of its depth to one. It can also find a gain that a form hadn't taken, which puts that form too high. At −1, H was also searched throughout the cell as a hydroxyl beside two electrons that metals trap, mostly by drawing two metals together as the O between them made way. That search was at (¼, ¼, ¼), and passed over any form whose undoing left the glass itself lower. Each such form has its own correction for images. It had no hops, so how fast it arises is unknown. Hops between those minima were then tried in rounds, the likeliest to carry the flow first, by nudged elastic bands or from guessed saddles, and each saddle was converged and relaxed down both sides. It gets the lesser of their gains, and lies no lower than either. A converged elastic band also joins its own ends, at its top, and a low one that failed to was run longer, with twice the images. A band can step over a narrow saddle or a gain, or pass through a minimum or a hop that spans the cell, and so may join its ends too low. The search paired only minima whose O lie within 3.5 Å in the perfect film, and tried at most two hops between two O. But the film can shift two O together, so a last stage also allowed pairs whose O lie further apart, and any hop that was guessed to be low. It tried those that were likely to lower the way across, in up to six rounds. The long-range barrier is the top of the lowest way that was found from a site to its own periodic image, over the cell's lowest site, without the zero-point energy. The diffusivity D is that of one defect in equilibrium on the whole periodic network, as the mean of three axes. The search aims at the lowest way in any direction, so D is often that of one channel, which repeats from cell to cell. Rates are from harmonic transition-state theory with quantum modes and no thermal expansion, times Skodje and Truhlar's tunnelling factor for a parabolic barrier. A prefactor is one saddle's rate divided by exp(−barrier/kT), so it includes the zero-point energy, which the barrier leaves out. Every method's rate has r²SCAN's prefactor, in which any other mode within 15 cm⁻¹ of zero counts as 15. The modes are the whole cell's, at the search's settings. A site's share of the time includes its vibrations' free energy, and a rate from the lowest site counts only for that site's share. Only the sites and saddles that matter most were converged at 540 eV, and have their own hybrids and modes. The rest keep the search's energies, moved as those moved on average, though a hybrid can reorder them by a few tenths of an eV. A linear fit of ours, of the hybrids' energies to interatomic distances, then picked any further minima of charge +1 that a hybrid might put under the lowest, and up to three of those were converged too. One was passed over if it lay in another relaxed film, or if its own or a neighbour's undoing showed a gain in r²SCAN, or by that fit one of over half its depth in a hybrid. No value is the fit's. It also picked saddles to converge, where their assumed heights made a hybrid's way across seem too low or too high. A step's free energy is never taken as lower than that of either end. Where unconverged minima more than halved D in that way, the weightiest were converged too. A missed hop would make D too low, and a missed deeper site too high. A real film also has rarer and deeper sites than one cell, and other defects that trap, so fewer defects should move more slowly there. A formation energy has the Fermi level at the same method's conduction edge, with the atoms at rest, counts O from ½O₂ and H from ½H₂, and has Kumagai and Oba's correction for a charge's images, as the mean over the cell's converged structures at that charge. The level is the Fermi level at which the lowest forms that were found at the two charges tie, wherever they lie in the cell. It's counted from that edge, so one in the gap is negative. D at the edge is for the Fermi level at the conduction edge, if the proton freely becomes the cell's lowest hydride or, where that was searched, its lowest hydroxyl beside two trapped electrons, which are assumed not to move. It counts H's own three modes in each. A hydride can in fact hop, which may raise it by several decades where the (+1/−1) level is in the gap, while a lower form at −1 would lower it. In, Ga and Zn count as bonded to O within 2.65, 2.35 and 2.5 Å, and to H within 2.45, 2.2 and 2.25. A bond to O is broken or made if it passes that by 0.15 Å on both sides.", "film's_making": "The film is modelled by 8 cubic, periodic and stoichiometric cells of 168 atoms, with no surface and no hydrogen of their own. A learned potential cooled each from a melt, at 10 K/ps from 1,900 to 700 K, in a swollen box that it then released, which left it less dense, with wider voids. r²SCAN relaxed the cells to zero pressure, though a cube keeps a shear stress of about 1 GPa, and aged them: it put a vacancy (neutral, and +2) or a proton at each O, or a hydride beside each metal atom, relaxed, undid that and relaxed again, and kept any form that was over 0.04 eV lower with no O–O or metal–metal bond. A wider search can still find lower ones. A sputtered or ALD film isn't made so, and its structure may differ.", "known_errors": "In six cells of different compositions, r²SCAN's search went on with more starts at every O and about 70% more hops, but within its limits on which minima it pairs. That moved the barrier by at most 0.04 eV (3%), and D at 300 °C by at most 0.4 of a decade. An anneal by a learned potential, of 32 ps at up to 900 K, then led to a deeper site in two, by 0.12 and 0.18 eV (9 and 15% of the barrier, and about a decade in D), or in all six, by up to 0.5, if changes that span the cell count. In 14 cells the lowest site and the two weightiest saddles were converged again in a cell eight times as large, in r²SCAN at the lower cutoff and with no new search. The heights of 27 saddles moved by 0.12 eV (root mean square; 9% of the mean barrier), and by up to 0.3, while 1 didn't converge. None of those cells was of lowered density. Some of a site's depth in a hybrid may be a gain of the film's that r²SCAN lacks. The remaining tests were of single hops in such films. At the full cutoff and with opposite finite differences, 12 hops' r²SCAN prefactors moved by 0.08 of a decade (root mean square; 20%), but the harmonic approximation itself wasn't tested. At the same structures, 31 r²SCAN barriers differed in VASP by 0.05 eV (root mean square; 6%). Against the RPA at the same structures, 36 barriers of defects with H were on average 12% lower in r²SCAN, and 7 to 8% in HSE06 and DD-PBE0, while HISS's scattered by 12%. For 24 of bare vacancies, the root mean square difference was 5% in HSE06 and DD-PBE0, 10% in r²SCAN and 14% in HISS.", "lab_check": "For H⁺ in crystalline In₂O₃, HSE06's diffusivity at 450 °C was 6 times the measured one, within our bar of 30 times, but its activation energy was 44% (0.21 eV) too high, which misses our bar of 25%. In amorphous InGaZnO₄, HSE06's diffusivity (a geometric mean of eight cells) was off from four measured ones by a factor of 12 (from the logarithms' root mean square), within the bar of 30, being about 12 times too low at 100 °C and 19 times too high at 400. Its activation energy was 54% (0.44 eV) over the slope through those four, which misses the bar of 25%, and the other methods' were 46 to 68% over. The search was widened after the first comparison, in which HSE06 had a factor of 14 and 61%. The four are from one study, by way of a later paper's figure, of films rich in H whose ratio we took to be 1:1:1, and don't lie on one line: deuterium's slope up to 200 °C is 0.89 eV, and H's from 300 °C is 1.29. In crystalline ZnO, where we set no bar as measured slopes disagree, HSE06's diffusivity at 300 °C was about 85 times two measured ones, which traps may lower. Models of films' anneals and transistors' drift that were built on like calculations have missed their tests against measurements.", "cell": {"name": "cell 2", "atoms": "In24 Ga24 Zn24 O96", "side_Å": 13.11, "film's_density_g/cm³": 5.24, "defects_per_cm³": "4e+20"}, "search": "432 relaxations and 400 tried hops (40 of them in the last stage) gave 322 minima and 313 saddles that were kept. Of those, 9 sites and 20 tops were converged at 540 eV and kept, which in r²SCAN at 300 °C have 87% of the defect's time and 77% of the resistance. The main ones are given.", "lowest_sites": [{"site": "O 141 (InGaZn2)", "hydrogen": [{"nearest_O_Å": 0.996, "next_O_Å": 1.62, "between_those_O_Å": 2.56, "nearest_O's_metals": "Ga at 1.92 Å (5 O), In at 2.24 Å (6 O), Zn at 2.35 Å (5 O)", "Bader_charge_e": 0.62}], "film's_change": {"furthest_move": "Zn by 0.68 Å", "move_over_0.5_Å": "1 Zn", "bonds_broken": "1 Zn–O", "bonds_made": "1 Zn–O"}, "over_the_lowest_eV": {"r²SCAN": 0.0, "HSE06": 0.0, "DD-PBE0": 0.0, "HISS": 0.06, "HSE06, relaxed": 0.0}, "share_of_the_defect's_time_in_r²SCAN": {"100 °C": "16%", "400 °C": "4%"}}, {"site": "O 134 (InGaZn)", "hydrogen": [{"nearest_O_Å": 0.981, "next_O_Å": 1.68, "between_those_O_Å": 2.66, "nearest_O's_metals": "Ga at 2.02 Å (5 O), In at 2.06 Å (5 O)", "Bader_charge_e": 0.62}], "film's_change": {"furthest_move": "Zn by 0.85 Å", "move_over_0.5_Å": "1 Zn", "bonds_broken": "2 Zn–O", "bonds_made": "2 Zn–O"}, "over_the_lowest_eV": {"r²SCAN": 0.08, "HSE06": 0.05, "DD-PBE0": 0.05, "HISS": 0.11, "HSE06, relaxed": 0.05}, "share_of_the_defect's_time_in_r²SCAN": {"100 °C": "32%", "400 °C": "23%"}}, {"site": "O 134 (InGaZn)", "hydrogen": [{"nearest_O_Å": 0.969, "next_O_Å": 2.25, "between_those_O_Å": 3.19, "nearest_O's_metals": "In at 2.09 Å (5 O), Ga at 2.12 Å (5 O), Zn at 2.25 Å (4 O)", "Bader_charge_e": 0.59}], "film's_change": {"furthest_move": "Zn by 0.26 Å"}, "over_the_lowest_eV": {"r²SCAN": 0.14, "HSE06": 0.08, "DD-PBE0": 0.03, "HISS": 0.0, "HSE06, relaxed": 0.08}, "share_of_the_defect's_time_in_r²SCAN": {"100 °C": "2%", "400 °C": "5%"}}], "lowest_way_across_in_r²SCAN": {"steps": 31, "sites": "O 91 (In2Zn2), O 133 (Ga2Zn), O 87 (In2Zn), O 141 (InGaZn2), O 118 (InGaZn), O 144 (In2Zn), O 148 (InGaZn), O 73 (In2Zn), O 78 (In2Zn), O 130 (In2Ga), O 127 (In4), O 91 (In2Zn2)"}, "limiting_steps": [{"step": "the proton moves to another O", "top": "a saddle", "sites": ["In2Zn", "In2Zn"], "H_moves_Å": 2.81, "film's_change": {"furthest_move": "O by 0.62 Å", "move_over_0.5_Å": "1 O", "bonds_broken": "1 In–O and 1 Zn–O"}, "hydrogen": [{"nearest_O_Å": 1.165, "next_O_Å": 1.25, "between_those_O_Å": 2.4, "nearest_O's_metals": "Zn at 1.95 Å (4 O), In at 2.02 Å (4 O)", "Bader_charge_e": 0.61}], "atoms_within_3.5_Å_of_the_moving_H_xyz": "H 0.00 0.00 0.00; O 0.46 0.81 0.71; O -0.43 -0.65 -0.98; Zn -0.17 1.93 -0.76; In 1.91 -0.45 1.33; In -2.30 -1.30 -0.73; O 2.19 -1.70 -0.43; In 0.97 -1.68 -2.16; O -1.30 1.79 -2.48; O -3.30 -0.24 0.69", "imaginary_wavenumber_cm⁻¹": 375, "over_the_lowest_site_eV": {"r²SCAN": 0.96, "HSE06": 0.81, "DD-PBE0": 0.77, "HISS": 0.79, "HSE06, relaxed": 0.82}, "prefactor_from_r²SCAN's_lowest_site_THz": {"100 °C": 130.0, "200 °C": 76.0, "300 °C": 54.0, "400 °C": 43.0}, "share_of_the_network's_resistance_in_r²SCAN": {"100 °C": "23%", "400 °C": "26%"}}, {"step": "the proton moves to another O", "top": "a saddle", "sites": ["InGaZn2", "In2Zn"], "H_moves_Å": 4.18, "film's_change": {"furthest_move": "Ga by 0.30 Å", "bonds_broken": "1 Ga–O"}, "hydrogen": [{"nearest_O_Å": 1.183, "next_O_Å": 1.29, "between_those_O_Å": 2.46, "nearest_O's_metals": "In at 2.10 Å (5 O), In at 2.13 Å (6 O), Zn at 2.46 Å (5 O)", "Bader_charge_e": 0.59}], "atoms_within_3.5_Å_of_the_moving_H_xyz": "H 0.00 0.00 0.00; O -0.68 0.02 0.96; O 0.66 0.18 -1.10; Zn -1.25 -1.35 -1.00; In -0.04 2.02 1.05; O -2.17 0.31 -1.49; Ga 2.19 1.26 -0.86; In -0.56 1.53 -2.29; O 2.18 1.68 0.98; O 0.44 2.84 -0.86; In -2.63 -0.56 1.61; O -2.26 -2.27 0.36; O -0.35 -2.40 -2.28; O 2.10 -2.74 -0.14; O -1.96 2.84 0.50", "imaginary_wavenumber_cm⁻¹": 989, "over_the_lowest_site_eV": {"r²SCAN": 1.06, "HSE06": 1.08, "DD-PBE0": 1.11, "HISS": 1.2, "HSE06, relaxed": 1.08}, "prefactor_from_r²SCAN's_lowest_site_THz": {"100 °C": 4100.0, "200 °C": 1600.0, "300 °C": 890.0, "400 °C": 620.0}, "share_of_the_network's_resistance_in_r²SCAN": {"100 °C": "12%", "400 °C": "9%"}, "sets_the_barrier_in": ["HSE06", "DD-PBE0", "HSE06, relaxed"]}, {"step": "the proton moves to another O", "top": "a saddle", "sites": ["In2Zn", "InGaZn"], "H_moves_Å": 2.31, "film's_change": {"furthest_move": "O by 0.78 Å", "move_over_0.5_Å": "2 O and 1 In", "bonds_broken": "2 In–O", "bonds_made": "1 Zn–O"}, "hydrogen": [{"nearest_O_Å": 1.228, "next_O_Å": 1.24, "between_those_O_Å": 2.45, "nearest_O's_metals": "Ga at 1.85 Å (4 O), Zn at 1.97 Å (4 O)", "Bader_charge_e": 0.62}], "atoms_within_3.5_Å_of_the_moving_H_xyz": "H 0.00 0.00 0.00; O -1.02 0.38 0.57; O 0.95 -0.67 -0.44; In -0.16 -2.23 0.49; Ga -1.11 2.22 0.49; O -1.43 -1.93 -1.22; In 0.56 -1.42 -2.39; O 0.58 -1.84 2.36; Zn 2.89 -0.21 -1.01; Zn -2.80 -0.14 1.25; Ga -2.23 -0.49 -2.17; O -2.56 1.22 -1.64; O -0.41 3.14 -0.96; O -0.73 -0.12 -3.23", "imaginary_wavenumber_cm⁻¹": 1001, "over_the_lowest_site_eV": {"r²SCAN": 0.98, "HSE06": 0.89, "DD-PBE0": 0.86, "HISS": 0.84, "HSE06, relaxed": 0.89}, "prefactor_from_r²SCAN's_lowest_site_THz": {"100 °C": 630.0, "200 °C": 290.0, "300 °C": 180.0, "400 °C": 130.0}, "share_of_the_network's_resistance_in_r²SCAN": {"100 °C": "7%", "400 °C": "10%"}}, {"step": "the proton moves to another O", "top": "a saddle", "sites": ["In4", "In2Zn2"], "H_moves_Å": 1.69, "film's_change": {"furthest_move": "In by 0.56 Å", "move_over_0.5_Å": "1 In and 1 O", "bonds_broken": "2 In–O", "bonds_made": "1 In–O and 1 Zn–O"}, "hydrogen": [{"nearest_O_Å": 1.199, "next_O_Å": 1.25, "between_those_O_Å": 2.44, "nearest_O's_metals": "In at 2.15 Å (5 O), In at 2.18 Å (4 O), In at 2.45 Å (6 O)", "Bader_charge_e": 0.6}], "atoms_within_3.5_Å_of_the_moving_H_xyz": "H 0.00 0.00 0.00; O 1.06 0.53 0.17; O -1.01 -0.73 -0.11; In 1.55 -1.58 0.44; In -1.65 0.46 -1.77; O -0.72 1.61 2.08; Zn -0.90 -2.36 -1.28; In 0.19 2.78 0.56; O -0.90 2.37 -1.39; O -0.59 -0.99 -2.79; Zn -1.30 -1.98 1.95; In 2.53 1.40 -1.14; O 0.02 -2.98 0.93; O 2.17 -1.70 -1.48; Ga -2.44 1.03 1.81; O -3.05 1.51 0.14", "imaginary_wavenumber_cm⁻¹": 880, "over_the_lowest_site_eV": {"r²SCAN": 1.09, "HSE06": 1.08, "DD-PBE0": 1.11, "HISS": 1.21, "HSE06, relaxed": 1.04}, "prefactor_from_r²SCAN's_lowest_site_THz": {"100 °C": 34000.0, "200 °C": 15000.0, "300 °C": 8800.0, "400 °C": 6300.0}, "share_of_the_network's_resistance_in_r²SCAN": {"100 °C": "4%", "400 °C": "2%"}, "sets_the_barrier_in": ["r²SCAN"]}, {"step": "the proton moves to another O", "top": "a saddle", "sites": ["In4", "In2Zn"], "H_moves_Å": 1.36, "film's_change": {"furthest_move": "In by 0.44 Å"}, "hydrogen": [{"nearest_O_Å": 1.233, "next_O_Å": 1.24, "between_those_O_Å": 2.41, "nearest_O's_metals": "In at 2.16 Å (5 O), In at 2.16 Å (5 O), In at 2.27 Å (6 O)", "Bader_charge_e": 0.58}], "atoms_within_3.5_Å_of_the_moving_H_xyz": "H 0.00 0.00 0.00; O 0.10 -0.10 1.23; O 0.42 0.25 -1.14; In 1.92 0.72 0.40; Zn 0.72 -1.64 -1.57; O -1.89 1.48 0.09; In -2.52 -0.54 0.09; O -1.55 -1.86 -1.21; In -0.88 1.84 -1.79; O 1.11 -2.59 0.17; O 0.98 2.57 0.74; In -0.69 1.87 2.05; In 0.11 -2.14 1.91; O -2.04 -2.06 1.50", "imaginary_wavenumber_cm⁻¹": 1084, "over_the_lowest_site_eV": {"r²SCAN": 1.14, "HSE06": 1.14, "DD-PBE0": 1.14, "HISS": 1.22, "HSE06, relaxed": 1.14}, "prefactor_from_r²SCAN's_lowest_site_THz": {"100 °C": 610.0, "200 °C": 250.0, "300 °C": 150.0, "400 °C": 110.0}, "share_of_the_network's_resistance_in_r²SCAN": {"100 °C": "2%", "400 °C": "3%"}, "sets_the_barrier_in": ["HISS"]}], "long-range_barrier_eV": {"r²SCAN": 1.09, "HSE06": 1.08, "DD-PBE0": 1.11, "HISS": 1.22, "HSE06, relaxed": 1.08}, "its_range_across_methods": {"eV": 0.14, "percent_of_their_mean": 12}, "that_barrier_plus_the_lowest_site's_formation_energy_eV": {"r²SCAN": 0.13, "HSE06": 0.33, "DD-PBE0": 0.85, "HISS": 0.76, "HSE06, relaxed": 0.38}, "level_(+1/−1)_between_the_lowest_forms,_with_H⁻_alone_at_−1,_from_the_conduction_edge_eV": {"r²SCAN": 0.89, "HSE06": 0.72, "DD-PBE0": 0.22, "HISS": 0.4, "HSE06, relaxed": 0.66}, "that_level_with_the_lower_of_H⁻_and_a_hydroxyl_beside_two_trapped_electrons_eV": {"r²SCAN": 0.61, "HSE06": 0.4, "DD-PBE0": -0.11, "HISS": 0.05, "HSE06, relaxed": 0.35}, "methods_agree_on_that_one's_sign": false, "note_on_it": "In r²SCAN it rests on a shallow trap, whose electrons the band may take in a larger cell.", "diffusivity": {"100 °C": {"log10_of_D_in_cm²/s": {"r²SCAN": -14.2, "HSE06": -14.7, "DD-PBE0": -15.1, "HISS": -16.8, "HSE06, relaxed": -14.7}, "range_in_decades": 2.6, "log10_of_D_at_the_edge": {"r²SCAN": -14.2, "HSE06": -14.7, "DD-PBE0": -16.9, "HISS": -16.8, "HSE06, relaxed": -14.7}, "proton's_over_deuteron's_in_r²SCAN": 2.6}, "200 °C": {"log10_of_D_in_cm²/s": {"r²SCAN": -11.8, "HSE06": -12.1, "DD-PBE0": -12.4, "HISS": -13.7, "HSE06, relaxed": -12.1}, "range_in_decades": 1.8, "log10_of_D_at_the_edge": {"r²SCAN": -11.8, "HSE06": -12.1, "DD-PBE0": -13.5, "HISS": -13.7, "HSE06, relaxed": -12.1}, "proton's_over_deuteron's_in_r²SCAN": 2.3}, "300 °C": {"log10_of_D_in_cm²/s": {"r²SCAN": -10.3, "HSE06": -10.5, "DD-PBE0": -10.7, "HISS": -11.6, "HSE06, relaxed": -10.5}, "range_in_decades": 1.3, "log10_of_D_at_the_edge": {"r²SCAN": -10.3, "HSE06": -10.5, "HSE06, relaxed": -10.5}, "proton's_over_deuteron's_in_r²SCAN": 2.0}, "400 °C": {"log10_of_D_in_cm²/s": {"r²SCAN": -9.2, "HSE06": -9.3, "DD-PBE0": -9.5, "HISS": -10.2, "HSE06, relaxed": -9.3}, "range_in_decades": 1.0, "log10_of_D_at_the_edge": {"r²SCAN": -9.2, "HSE06": -9.3, "DD-PBE0": -9.9, "HISS": -10.2, "HSE06, relaxed": -9.3}, "proton's_over_deuteron's_in_r²SCAN": 1.9}}, "Arrhenius_fit_of_D": {"activation_energy_eV": {"r²SCAN": 0.83, "HSE06": 0.9, "DD-PBE0": 0.94, "HISS": 1.1, "HSE06, relaxed": 0.9}, "log10_of_D0_in_cm²/s": {"r²SCAN": -3.0, "HSE06": -2.5, "DD-PBE0": -2.4, "HISS": -2.0, "HSE06, relaxed": -2.5}}, "notes": ["The defect was undone at 95 minima of charge +1, and the film gained under 0.05 eV at each.", "At 1 of the converged sites and tops the run in relaxed HSE06 failed or moved away, so the HSE06 single point stands in, plus the others' mean change on relaxing."], "run_times": ["rough r²SCAN relaxations of a search, in our DFT code, 89 runs (168 atoms): 47 to 331 s each on 4 vCPUs (AMD EPYC, Intel Xeon).", "rough r²SCAN searches for saddles, from guesses or nudged elastic bands, with their descents, in our DFT code, 120 runs (169 atoms): 652 to 5,025 s each on 4 vCPUs (AMD EPYC, Intel Xeon).", "rough r²SCAN searches for saddles, from guesses or nudged elastic bands, with their descents, in our DFT code, 40 runs (169 atoms): 72 to 836 s each on 8 vCPUs (AMD EPYC, Intel Xeon).", "rough r²SCAN nudged elastic bands with twice the images, and their saddles and descents, in our DFT code, 2 runs (169 atoms): 592 to 638 s each on 8 vCPUs (AMD EPYC).", "rough r²SCAN relaxations of a search, in our DFT code, 12 runs (168 atoms): 32 to 189 s each on 8 vCPUs (AMD EPYC, Intel Xeon).", "r²SCAN relaxation and single point, in our DFT code, 9 runs (169 atoms): 13 to 24 s each on one H200.", "single points in HSE06, DD-PBE0, HISS, with the search for lower states, in our DFT code, 21 runs (169 atoms): 38 to 73 s each on one H200.", "HSE06 relaxation and single point, in our DFT code, 9 runs (169 atoms): 21 to 29 s each on one H200.", "the whole cell's rough r²SCAN force constants, by finite differences, in our DFT code, 21 runs (169 atoms): 123 to 193 s each on one H200.", "r²SCAN saddle search and single point, in our DFT code, 12 runs (169 atoms): 13 to 26 s each on one H200.", "HSE06 saddle search and single point, in our DFT code, 12 runs (169 atoms): 28 to 58 s each on one H200.", "the molecule H₂ in each method, in our DFT code (2 atoms): 47 s on one H200.", "r²SCAN saddle search and single point, in our DFT code, 6 runs (169 atoms): 247 to 511 s each on 8 vCPUs (AMD EPYC, Intel Xeon).", "single points in HSE06, DD-PBE0, HISS, with the search for lower states, in our DFT code, 8 runs (169 atoms): 46 to 68 s each on one H100.", "HSE06 saddle search and single point, in our DFT code, 5 runs (169 atoms): 34 to 44 s each on one H100.", "the whole cell's rough r²SCAN force constants, by finite differences, in our DFT code, 6 runs (169 atoms): 151 to 173 s each on one H100.", "r²SCAN relaxation and single point, in our DFT code, 2 runs (169 atoms): 193 to 349 s each on 8 vCPUs (AMD EPYC).", "HSE06 relaxation and single point, in our DFT code, 2 runs (169 atoms): 25 to 35 s each on one H100."]}